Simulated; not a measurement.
{"formula": "CsGdCdSe3", "space_group": "Cmcm", "property": "magnetic ordering temperature, exchange couplings and magnons", "method": {"name": "r²SCAN+rVV10 fit to collinear orders' energies, with a classical Monte Carlo", "program": "The DFT code and UppASD 6.0.2", "known_error": "Our tests had too few crystals with such spins to give its error."}, "notes": ["The couplings are from the energies of collinear orders, with the relaxed crystal held. 12 runs were made, in cells of up to 24 atoms. The k-meshes have 12 to 24 points.", "The Curie–Weiss temperature is much rougher than an ordering temperature, and can have the wrong sign where couplings compete.", "A coupling's neighbours are the number of such pairs that an atom of its first site has, on average.", "With the same couplings, quantum spins S would have mean-field and Curie–Weiss temperatures (S + 1)/S times as large as these classical ones.", "The model leaves out the spins' dipolar energy, which matters where they order at a few kelvin.", "The remaining notes are on the crystal's structure and ground state.", "The gap in r²SCAN+rVV10 is typically 20 to 30% too narrow, by our tests.", "r²SCAN+rVV10 can choose the wrong magnetic order, or give one to a crystal that really has none."], "caution": "Some of these results are doubtful; see the notes after them.", "values": {"neel_temperature_K": 3.5, "mean_field_temperature_K": 8.6, "curie_weiss_temperature_K": -8.6, "model_keeps_the_order": true, "magnon_bandwidth_meV": 0.63, "fastest_magnon_speed_km_per_s": 0.35, "mean_spins_with_what_they_induce_μB": {"Gd": 7.0}, "chief_couplings": [{"pair": "Gd–Gd", "distance_Å": 4.28, "neighbours": 2, "spins": "opposed", "J_meV": -0.65}, {"pair": "Gd–Gd", "distance_Å": 5.58, "neighbours": 2, "spins": "opposed", "J_meV": -0.46}]}, "structure": {"cell": {"a": 4.281, "b": 15.797, "c": 11.156}, "sites": [["Cs", "4c", 0, 0.2571, 0.25], ["Gd", "4a", 0, 0, 0], ["Cd", "4c", 0, 0.5423, 0.25], ["Se", "4c", 0, 0.9403, 0.25], ["Se", "8f", 0, 0.3782, 0.5463]], "relaxed_in": "r²SCAN+rVV10", "starting_structure": "a measured one from the Crystallography Open Database"}, "ground_state": {"method": "r²SCAN+rVV10", "program": "dft", "energy_above_hull_meV_per_atom": 0, "magnetic_order": "antiferromagnetic"}, "notes_on_the_results": {"notes": ["They are fitted to E = −Σ J e·e over pairs of unit vectors, so a positive J favours parallel spins. There are 4 couplings, out to 8.2 Å, which take in those of longer bonds. Of the couplings, 2 are too small to tell from none, and taken as none. The fit misses the energies by 0.03 meV per spin, where those energies span 2.2 meV per spin. So large a misfit could hide weak couplings that matter, so the results are rough.", "All of one atom's couplings add up to: Gd +2.22 meV. In such a sum each counts as positive where it favours this order. In the model, parallel spins lie 2.2 meV per spin above this order, with the structure held.", "In the model this order is stable against every small turn, so no spiral, canting or other order lies lower.", "In one direction its order has next to no stiffness, since its layers or chains are hardly coupled or since couplings cancel, and a lone layer or chain of such spins never quite orders. So the Monte Carlo's figure is only an estimate: the temperature at which the order spreads across the finite sample that was simulated, or across one of its layers. Whether and where the real crystal orders would depend on its anisotropy and on quantum fluctuations, which are left out.", "The magnons are from linear spin-wave theory without anisotropy. The long waves' speed in the slowest direction couldn't be settled."]}, "run_times": {"this_property": ["r²SCAN+rVV10 single point, 7 runs (24 atoms, spin-polarised): from 16 s (12 k-points) to 25 s (15 k-points) on 16 vCPUs (AMD EPYC), summing to 2.4 min.", "r²SCAN+rVV10 single point, 5 runs (spin-polarised): from 24 s (12 atoms, 24 k-points) to 49 s (24 atoms, 12 k-points) on 4 vCPUs (AMD EPYC), summing to 3.1 min.", "UppASD, classical Heisenberg Monte Carlo temperature scan with the model's ground state and spin waves (4 spins and 8 couplings per cell, supercells of some thousands of spins): 40 s on 16 vCPUs (AMD EPYC).", "Together these used 61 vCPU-minutes."]}}